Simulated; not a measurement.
{"formula": "C12H8AgN2O4", "space_group": "P2_1/c", "property": "surface energy and band edges", "of": {"face": "(0 1 0)", "terminations": ["H (out of CH), with N at 0.35 Å, half a plane of C at 0.50 Å, O (out of CO) at 0.68 Å, H at 0.82 Å, half a plane of C at 0.98 Å, C (out of CO) at 1.31 Å, half a plane of C at 1.45 Å, C at 1.80 Å, C (out of CH) at 1.97 Å and H at 2.29 Å beneath it as cut", "H (out of CH), with N at 0.35 Å, half a plane of C at 0.50 Å, O (out of CO) at 0.68 Å, H at 0.82 Å, half a plane of C at 0.98 Å, C (out of CO) at 1.30 Å, half a plane of C at 1.45 Å, C at 1.80 Å, C (out of CH) at 1.97 Å and H at 2.29 Å beneath it as cut"]}, "method": {"name": "r²SCAN+rVV10 on a slab, with HSE06 for the band edges that are marked so", "program": "dft", "known_error": "Magnets with a gap are untested, and on ten faces of other crystals ionisation energies were on average 0.8 eV too low in r²SCAN and 0.4 eV off in HSE06, and up to 1.7 and 1.1 too low."}, "notes": ["The slab was started in the crystal's magnetic order, and no other was tried at the face.", "The band edges are the crystal's own, and leave out the face's states in the gap, which either side may hold.", "Layers, chains or molecules can stay where the learned potential left them, with forces under the limit, so the outer atoms' moves are unsure.", "The moments are sizes, for each element's outermost atoms, however deep those lie. Each is within a sphere whose radius is about 0.4 of its atom's shortest bond, so a change in that bond at the face changes the value by that alone.", "The cut isn't flat, but goes round some atoms.", "The cut breaks 2.9 Ag–N (2.19 Å) bonds per nm², for the two new faces together.", "The slab's two sides differ, so its energy and stress are their means, and any pair of numbers is in the order of the terminations.", "The slab's atoms weren't shaken in DFT, so any distortion that orders the orbitals at the face may have been missed. In our tests with a U on six faces whose ions have a choice of orbitals, shaking lowered two surface energies, by 12 and 23%.", "The slab is bare and stoichiometric. A learned potential (PET-OMat) chose its cut and starting positions, from which r²SCAN+rVV10 relaxed it, with its middle held. A reconstruction may have been missed.", "The remaining notes are on the crystal's structure and ground state.", "Without a U, the gap in r²SCAN+rVV10 of a compound with moments on an open d shell can be several times too narrow.", "r²SCAN+rVV10 can choose the wrong magnetic order, or give one to a crystal that really has none."], "caution": "Some of these results are doubtful; see the notes after them.", "structure": {"cell": {"a": 4.938, "b": 7.664, "c": 14.468, "beta": 102.93}, "sites": [["Ag", "2a", 0, 0, 0], ["C", "4e", 0.1532, 0.1863, 0.8294], ["C", "4e", 0.1776, 0.1906, 0.1731], ["C", "4e", 0.2949, 0.2092, 0.2777], ["C", "4e", 0.3806, 0.6447, 0.0772], ["C", "4e", 0.4672, 0.2481, 0.9695], ["C", "4e", 0.4678, 0.6221, 0.1743], ["O", "4e", 0.0077, 0.7094, 0.8676], ["O", "4e", 0.2792, 0.0632, 0.134], ["N", "4e", 0.2372, 0.1657, 0.9231], ["H", "4e", 0.0356, 0.6205, 0.7057], ["H", "4e", 0.1965, 0.5811, 0.0366], ["H", "4e", 0.3539, 0.5389, 0.2127], ["H", "4e", 0.4707, 0.7274, 0.4547]], "relaxed_in": "r²SCAN+rVV10", "starting_structure": "a measured one from the Crystallography Open Database", "slab": {"atoms": 162, "thickness_A": 23.0, "surface_cell": {"a": 4.94, "b": 14.2, "gamma": 96.9}}}, "values": {"mean_surface_energy_J_per_m2": 0.43, "ionisation_energy_eV": [6.64, 6.64], "electron_affinity_eV": [5.68, 5.68], "ionisation_energy_hse06_eV": [7.6, 7.6], "electron_affinity_hse06_eV": [5.31, 5.31], "empty_surface_states_below_conduction_bottom_eV": 0.53, "mean_tensile_surface_stress_averaged_over_directions_N_per_m": 0.1, "outer_atoms_move_out_from_slab_middle_A": [{"H": 0.32}, {"H": 0.23}], "moment_within_spheres_of_topmost_atoms_μB": [{"Ag": 0.35}, {"Ag": 0.35}], "their_moment_within_spheres_in_the_crystal_μB": [{"Ag": 0.44}, {"Ag": 0.44}]}, "ground_state": {"method": "r²SCAN+rVV10", "program": "dft", "energy_above_hull_meV_per_atom": 279, "magnetic_order": "antiferromagnetic"}, "notes_on_the_results": {"notes": ["Relaxing moves H atoms by up to 1.0 Å, so the values are of a face that has rearranged, and may no longer end as it was cut.", "Relaxed in a learned potential, the crystal itself gains a little by distorting, which may have lowered this surface energy by up to 0.02 J/m².", "The remaining notes are on the crystal's structure and ground state.", "Its volume ends 5% smaller than in the measured structure from which it began. The calculation leaves out thermal and zero-point expansion."]}, "run_times": {"this_property": ["The learned potential PET-OMat, first guess at the structure, which DFT may not use (54 atoms): 17 s on 4 vCPUs (AMD EPYC).", "The learned potential PET-OMat, screening and relaxations of candidate slabs, 8 runs: from 7 s (at most 96 atoms) to 18 min (at most 200 atoms, 11 faces) on 16 vCPUs, summing to 41 min.", "r²SCAN+rVV10 single point, 12 runs (spin-polarised): from 70 s (54 atoms, 60 k-points) to 19 min (270 atoms, 8 k-points, cell with vacuum) on 16 vCPUs (Intel Xeon), summing to 78 min.", "r²SCAN+rVV10 single point, 2 runs (270 atoms, 24 k-points, spin-polarised, cell with vacuum): 17 to 21 min each on 32 vCPUs (Intel Xeon).", "r²SCAN+rVV10 relaxation in a fixed cell, 8 runs (spin-polarised, cell with vacuum): from 4.4 min (108 atoms, 10 k-points, 13 steps) to 28 min (162 atoms, 12 k-points, 18 steps) on 16 vCPUs (Intel Xeon), summing to 1.8 h.", "r²SCAN+rVV10 relaxation in a fixed cell (270 atoms, 12 k-points, spin-polarised, cell with vacuum, 22 steps): 52 min on 32 vCPUs (Intel Xeon).", "r²SCAN+rVV10 single point with band energies (270 atoms, 24 k-points, bands at 14 k-points, spin-polarised, cell with vacuum): 23 min on 32 vCPUs (Intel Xeon).", "r²SCAN+rVV10 single point with band energies, 4 runs (spin-polarised): from 35 s (54 atoms, 20 k-points, bands at 1 k-point) to 14 min (162 atoms, 44 k-points, bands at 22 k-points, cell with vacuum) on 16 vCPUs (Intel Xeon), summing to 23 min.", "HSE06 single point with band energies (54 atoms, 20 k-points, bands at 9 k-points, spin-polarised): 63 s on 32 vCPUs (AMD EPYC).", "HSE06 single point, 2 runs (108 atoms, spin-polarised, cell with vacuum): 23 min (8 k-points) and 25 min (10 k-points) on 16 vCPUs (Intel Xeon).", "Together these used 141 vCPU-hours.", "These runs were for 3 cuts of its faces together."]}}